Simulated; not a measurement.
{"defect": "interstitial O", "place": "0.7 Å into the In₀.₅Ga₀.₅As from interface 2, the lower cation-terminated (001) face of In₀.₅Ga₀.₅As under Al₂O₃", "stack": "Al₂O₃ on cation-terminated In₀.₅Ga₀.₅As(001)", "series": ["interstitial O in a stack of Al₂O₃ on cation-terminated In₀.₅Ga₀.₅As(001), by its depth at interface 2, the lower cation-terminated (001) face of In₀.₅Ga₀.₅As under Al₂O₃"], "model": "The clean cell has 262 atoms and is 11.8 × 11.7 Å in the plane. It repeats 19 Å of In₀.₅Ga₀.₅As and 13 Å of amorphous Al₂O₃, with no vacuum. The cell is a periodic stack of 19 Å of In₀.₅Ga₀.₅As(001), at its own r²SCAN lattice in the plane, and 13 Å of amorphous Al₂O₃, of about 3.2 g/cm³. The alloy is ordered, with In and Ga in alternate planes that are normal to the interface. The channel's two faces have 19 In–O, 14 Ga–O and 2 Ga–H bonds. The film has just enough oxygen to close every shell. The learned potentials NEP89 and PET-MAD melted the film and cooled it over about 140 ps, with restraints that kept the faces' chosen bonds, the layers and a small dipole, and kept it from crystallising. It was chosen from several such quenches for a clean gap and a weak field in the channel, in r²SCAN. r²SCAN made and undid 12 defects in it, to let it settle, and relaxed its atoms and its period. A real interface has many local structures, and this is only one model. The disorder of so small a cell leaves a built-in field of about 0.5 V/nm in the film, in HSE06, which shifts its levels with depth.", "method": "Plane-wave PAW DFT in our DFT code, with waves that fade out about a cutoff of 510 eV and end at 561, the one k-point (¼, ¼, ¼) and 0.01 eV of Gaussian smearing. The meta-GGA r²SCAN and the screened hybrid HSE06 each relaxed all the atoms, at a fixed lattice. The learned potential PET-MAD, which knows no charge, relaxed 110 starts near this site and proposed 32 forms. Rough neutral single points, and then the relaxed states' orbitals, suggested which charges could be stable with the Fermi level between about -1.6 and 2.5 eV on HSE06's scale below. No charge past ±4 was tried, nor past ±2 in a cell that differs from the clean one only by an O atom or an added H. r²SCAN relaxed the likeliest forms, and some that were built by rule, with the charge +1, 0, −1 or −2. In each charge that it held, it also relaxed any new form among the lowest two that another learned potential found from those forms and 32 or more distortions. That search had two rounds, whose starts and forms are counted together, repeats included. The second had more and other distortions, and handed up to twice as many forms to r²SCAN. HSE06 relaxed the lowest of them and further starts, with the charge +1, 0, −1 or −2. Each charge's lowest state was then solved again, in every functional, with a free spin and a search for lower electronic states. A charge counts only if it stays at the defect. Its periodic images are removed by this study's own solution of Komsa and Pasquarello's model, with a Gaussian charge and a fitted dipole between layers of calculated permittivity, lined up at the far atoms. As a check, HSE06 relaxed each state again in a cell of twice the area, without that search. A layer's band edges are calculated apart, in the same functional on a k-mesh, and lined up by the potential at its inner atoms. They are the bulk material's, and lack a thin layer's confinement, though a monolayer's are those of the lone sheet. A crystal's have r²SCAN's shift from spin–orbit coupling, which nothing else has, and a glass's lie in the tails of its bands. No energy has vibrations or temperature.", "known_errors": "Against 10 measured levels of dangling bonds at Si and SiC under SiO₂, HSE06 was 0.58 eV off on average (28% of the gap). That failed our check, as it did no better between like cases than predicting no change. On Si its +1/0 levels were on average 0.31 eV too low (28%), and its 0/−1 levels 0.13 eV too high (12%). On SiC those of a C adatom over a second-layer C, which may not be the measured centre, were 2.01 eV too high (62%). Against 46 measured levels of main-group defects in bulk crystals, placed in the middle of such stacks' channels, HSE06 gave a value for 43, and was 0.13 eV off on average (7% of the gap). That missed our marks, but beat predicting no change between like cases. Against 24 measured levels of transition metals placed likewise, HSE06 was 0.18 eV off on average (13% of the gap). That passed our check. Against 9 measured levels in insulators, which are less surely assigned, HSE06 gave a value for 7, and was 0.54 eV off on average (8% of the insulator's calculated gap), mostly too low. That missed our marks, but beat predicting no change between like cases. Against 36 measured valence offsets at insulators, HSE06 was 0.73 eV off on average (36% of their size), mostly too low. That missed our marks, but beat predicting no change between like cases. HSE06's isotropic hyperfine couplings were a median of 22% from 9 measured ones. That missed our marks, but beat predicting no change between like cases. This stack's HSE06 barrier for holes from In₀.₅Ga₀.₅As into amorphous Al₂O₃, as a mean over its interfaces, is 0.50 eV (19%) under one laboratory's measurement. This stack's HSE06 barrier for electrons from the valence edge of In₀.₅Ga₀.₅As into amorphous Al₂O₃, as a mean over its interfaces, is 0.08 eV (2%) under the median of 2 laboratories' measurements. A 4×4 k-mesh moved r²SCAN's formation energies of seven defects by up to 0.03 eV (about 1%) in a stack on Si that is 12 Å wide, and a Si vacancy's by 0.18 eV (about 5%) in one of 11 Å. The search for forms had one round unless the method says two, and it can miss a lower one, above all in a glass. After one round, a harder search put some charge over 0.1 eV lower in r²SCAN in 18 of 70 random defects, by 0.55 eV on average (19% of those formation energies) and up to 1.3. After two, a third round did so in 8 of 50 others, by 0.47 eV on average (23% of those formation energies) and up to 1.0. A state with fewer than two unpaired electrons had our DFT code's light search for lower electronic states, and its standard one lowered none of 180 such states. In 139 defects, VASP's r²SCAN levels on the same structures differed by 0.02 eV on average (0.8% of the first layer's HSE06 gap).", "notes": ["In HSE06's charge 0, −1 and −2 the added atom has displaced one of the stack's own, which leaves O117 as the interstitial. ", "A cell of twice the area moves HSE06's energy of charge −2 by +0.16 eV, so the values aren't converged to better than that.", "The defect may have further levels in its own layer's wider gap, since a charge whose orbital lies in the bands of In₀.₅Ga₀.₅As can't be kept on it here.", "At a level outside the gap of In₀.₅Ga₀.₅As, one of the two charges would in time give its carrier to those bands. It stays at the defect here, since this thin cell's gap is wider or its own atoms hold it."], "conventions": "Edges, levels and orbitals count from each functional's own valence edge of In₀.₅Ga₀.₅As, where that layer comes nearest to the defect. A formation energy has the Fermi level there, and exchanges atoms with O₂ molecules. Atoms keep their numbers in the clean stack. The near atoms' places count from the defect's centre, with z across the layers. Each is at its periodic image nearest that, so a bond may cross the cell's edge. An IAO charge is an atom's charge in our DFT code's intrinsic atomic orbitals. A distortion includes any shift of whole layers against each other, which so small a cell can exaggerate.", "band_edges_eV": {"HSE06": {"In₀.₅Ga₀.₅As": {"valence": 0.0, "conduction": 0.52}, "amorphous Al₂O₃": {"valence": -1.97, "conduction": 3.47}}, "HISS": {"In₀.₅Ga₀.₅As": {"valence": 0.0, "conduction": 0.84}, "amorphous Al₂O₃": {"valence": -2.45, "conduction": 4.05}}, "TASK": {"In₀.₅Ga₀.₅As": {"valence": 0.0, "conduction": 0.83}, "amorphous Al₂O₃": {"valence": -1.49, "conduction": 4.62}}, "r²SCAN": {"In₀.₅Ga₀.₅As": {"valence": 0.0, "conduction": 0.19}, "amorphous Al₂O₃": {"valence": -1.36, "conduction": 3.01}}, "G₀W₀ from HSE06, in the bulk crystal, on HSE06's scale, with no like correction to the defect's levels": {"known_error": "G₀W₀'s edges aren't shown to be better than the hybrids'. It has no vertex terms or vibrations, its gap of Si is 1.41 eV, or 26% over the 1.12 measured at room temperature, and a start from r²SCAN made seven crystals' gaps 6 to 15% narrower.", "In₀.₅Ga₀.₅As": {"valence": -0.53, "conduction": 0.14}}}, "lowest held charges as the Fermi level rises through the gap of In₀.₅Ga₀.₅As": {"HSE06": ["0"], "HISS": ["0"], "TASK": ["0", "−2"], "r²SCAN": ["0"]}, "charge_transition_levels": [{"charges": "0/−1", "eV": {"HSE06": 1.26, "HISS": 1.5, "TASK": 1.13, "r²SCAN": 0.96}, "against In₀.₅Ga₀.₅As": {"over the conduction edge": ["HSE06", "HISS", "TASK", "r²SCAN"]}, "in_HSE06": {"both_charges_can_be_the_lowest": false, "that without the shift of the whole In₀.₅Ga₀.₅As against the rest": 4.9, "from the edges of In₀.₅Ga₀.₅As, eV": {"over_valence": 1.26, "under_conduction": -0.74}, "from the edges of amorphous Al₂O₃, eV": {"over_valence": 3.22, "under_conduction": 2.21}, "at the fixed atoms of charge −1": {"vertical_level_eV": 0.78, "relaxation_energy_eV": 0.48}, "eV in a cell of twice the area": 1.27}}, {"charges": "0/−2", "eV": {"HSE06": 0.75, "HISS": 0.89, "TASK": 0.53, "r²SCAN": 0.49}, "against In₀.₅Ga₀.₅As": {"over the conduction edge": ["HSE06", "HISS", "r²SCAN"], "in the gap": ["TASK"]}, "in_HSE06": {"both_charges_can_be_the_lowest": true, "mass_weighted_distortion_angstrom_root_u": 23.1, "that without the shift of the whole In₀.₅Ga₀.₅As against the rest": 20.6, "note": "The two charges differ in their bonds, so the distortion and any relaxation energy include that rebonding, which may have a barrier.", "from the edges of In₀.₅Ga₀.₅As, eV": {"over_valence": 0.75, "under_conduction": -0.23}, "from the edges of amorphous Al₂O₃, eV": {"over_valence": 2.72, "under_conduction": 2.72}, "eV in a cell of twice the area": 0.87}}, {"charges": "−1/−2", "eV": {"HSE06": 0.24, "HISS": 0.27, "TASK": -0.06, "r²SCAN": 0.01}, "against In₀.₅Ga₀.₅As": {"in the gap": ["HSE06", "HISS", "r²SCAN"], "under the valence edge": ["TASK"]}, "in_HSE06": {"both_charges_can_be_the_lowest": false, "mass_weighted_distortion_angstrom_root_u": 22.2, "note": "The two charges differ in their bonds, so the distortion and any relaxation energy include that rebonding, which may have a barrier.", "from the edges of In₀.₅Ga₀.₅As, eV": {"over_valence": 0.24, "under_conduction": 0.28}, "from the edges of amorphous Al₂O₃, eV": {"over_valence": 2.21, "under_conduction": 3.23}, "eV in a cell of twice the area": 0.47}}], "U = E(q+1) + E(q−1) − 2E(q), in eV, by q": {"−1": {"HSE06": -1.01, "HISS": -1.23, "TASK": -1.2, "r²SCAN": -0.95}}, "charge_states": [{"charge": "0", "formation_energy_eV": {"HSE06": -1.25, "HISS": -1.5, "r²SCAN": -1.4}, "in_HSE06": {"net_spin_moment_mu_B": 0, "atoms": [{"atom": "O263", "bonds_angstrom": {"Al135": 1.815, "Ga6": 1.906, "In7": 2.221}, "bond_angles_degrees": [114.5, 121.0, 121.4], "iao_charge": -0.82}, {"atom": "Ga6", "bonds_angstrom": {"O117": 1.795, "O263": 1.906, "O126": 1.938, "As14": 2.484}, "bond_angles_degrees": [94.9, 105.1, 107.8, 110.2, 114.8, 123.6], "iao_charge": 0.92, "iao_charge_in_the_clean_stack": 0.69}, {"atom": "As13", "bonds_angstrom": {"O117": 1.755, "Ga22": 2.501, "In5": 2.598, "In21": 2.65}, "bond_angles_degrees": [88.9, 102.0, 110.8, 113.4, 117.2, 120.8], "iao_charge": 0.39, "iao_charge_in_the_clean_stack": -0.2}, {"atom": "In7", "bonds_angstrom": {"O127": 2.05, "O263": 2.221, "As15": 2.7, "As10": 2.781}, "bond_angles_degrees": [97.0, 97.2, 106.6, 113.3, 119.5, 123.3], "iao_charge": 0.84, "iao_charge_in_the_clean_stack": 0.82}, {"atom": "O117", "bonds_angstrom": {"As13": 1.755, "Ga6": 1.795}, "bond_angles_degrees": [137.3], "iao_charge": -0.8, "iao_charge_in_the_clean_stack": -0.81}, {"atom": "Al135", "bonds_angstrom": {"O165": 1.739, "O153": 1.8, "O263": 1.815, "O253": 1.821}, "bond_angles_degrees": [97.5, 100.6, 103.9, 107.5, 121.5, 127.4], "iao_charge": 1.35, "iao_charge_in_the_clean_stack": 1.35}], "new_bonds_angstrom": {"Ga6–O263": 1.91, "In7–O263": 2.22, "As13–O117": 1.76, "Al135–O263": 1.82}, "broken_bonds_angstrom": {"Ga6–As13": 3.31, "In7–O117": 4.23, "O117–Al135": 3.81}, "largest_move_of_a_host_atom_angstrom": {"within 5 Å": 2.81, "beyond": 0.33}, "included_correction_for_periodic_images_eV": 0.0, "near_atoms_angstrom": {"O263": [0.0, 0.0, 0.0], "Al135": [-0.35, -0.59, -1.68], "Ga6": [1.26, -1.05, 0.96], "In7": [-1.41, 1.36, 1.05], "O153": [-2.1, -0.23, -1.91], "O165": [0.44, -2.13, -1.87], "O117": [0.33, -2.46, 1.58], "O253": [0.35, 0.23, -3.15], "O127": [-2.2, 2.25, -0.62], "O169": [0.5, 2.64, -1.92], "O126": [2.63, -2.13, 0.12], "As14": [2.26, 0.38, 2.73], "O227": [3.44, -0.34, -1.71], "Al206": [-2.76, 1.48, -2.26], "O123": [3.08, 2.34, -0.7], "Al237": [1.02, 1.83, -3.33], "Al140": [1.62, 3.64, -0.93], "As13": [-0.63, -2.85, 2.99], "As15": [-0.45, 3.14, 2.84], "As10": [-3.56, 0.47, 2.57], "In21": [-2.11, -1.0, 4.19], "In5": [-2.02, -4.5, 1.54], "Ga22": [1.02, -4.09, 4.41]}}, "change of HSE06's formation energy in a cell of twice the area, eV": -0.09, "higher_forms_without_the_electronic_search": {"HSE06": [{"eV_higher": 0.1, "net_spin_moment_mu_B": 0, "new_bonds_angstrom": {"In7–O263": 2.01, "As15–O263": 1.75}, "broken_bonds_angstrom": {"In7–As15": 3.51}}], "r²SCAN": [{"eV_higher": 0.08, "net_spin_moment_mu_B": 0, "new_bonds_angstrom": {"In7–O263": 2.03, "As15–O263": 1.76}, "broken_bonds_angstrom": {"In7–As15": 3.49}}, {"eV_higher": 0.2, "net_spin_moment_mu_B": 0, "new_bonds_angstrom": {"Ga6–O165": 1.98, "Ga6–O263": 1.9, "In7–O263": 2.23, "As13–O117": 1.77, "Al135–O263": 1.79}, "broken_bonds_angstrom": {"Ga6–As13": 3.37, "Ga6–As14": 3.41, "In7–O117": 4.45, "O117–Al135": 4.14, "O165–Al213": 2.96}}, {"eV_higher": 0.34, "net_spin_moment_mu_B": 0, "new_bonds_angstrom": {"In3–O263": 2.17, "Ga8–O263": 1.83, "As16–O128": 1.81, "Al140–O263": 1.8}, "broken_bonds_angstrom": {"In3–O128": 3.8, "Ga8–As16": 3.13, "O128–Al140": 4.48}}, {"eV_higher": 0.38, "net_spin_moment_mu_B": 0, "new_bonds_angstrom": {"In3–O118": 2.24, "In7–O263": 2.12, "Ga8–O263": 1.9, "As16–O128": 1.8, "Al140–O263": 1.79}, "broken_bonds_angstrom": {"In3–O128": 3.7, "In7–As10": 3.7, "Ga8–As16": 3.19, "O128–Al140": 3.51}}, {"eV_higher": 0.46, "net_spin_moment_mu_B": 0, "new_bonds_angstrom": {"In3–O118": 2.24, "In7–O263": 2.12, "Ga8–O263": 1.93, "As16–O128": 1.79, "Al140–O263": 1.82, "Al220–O228": 2.16}, "broken_bonds_angstrom": {"In3–O128": 3.74, "In7–As10": 3.73, "Ga8–As16": 3.22, "O128–Al140": 3.31}}, {"eV_higher": 2.43, "net_spin_moment_mu_B": 0, "new_bonds_angstrom": {"In7–O263": 2.1, "O117–O263": 1.47}, "broken_bonds_angstrom": {"In7–O117": 3.19}}, {"eV_higher": 2.47, "net_spin_moment_mu_B": 0, "new_bonds_angstrom": {"In7–O263": 2.2, "O117–O263": 1.5, "Al135–O263": 1.93}, "broken_bonds_angstrom": {"In7–O117": 3.23, "O165–Al213": 2.7}}]}}, {"charge": "−1", "formation_energy_eV": {"HSE06": 0.0, "HISS": 0.0, "r²SCAN": -0.44}, "in_HSE06": {"net_spin_moment_mu_B": 1, "atoms": [{"atom": "O263", "bonds_angstrom": {"Al135": 1.762, "Ga6": 1.855, "In7": 2.334}, "bond_angles_degrees": [112.4, 117.6, 120.5], "iao_charge": -0.84}, {"atom": "In7", "bonds_angstrom": {"O127": 2.111, "O263": 2.334, "As15": 2.813, "As10": 2.906}, "bond_angles_degrees": [90.7, 96.9, 102.0, 106.8, 121.0, 136.2], "iao_charge": 0.63, "iao_charge_in_the_clean_stack": 0.82}, {"atom": "Ga6", "bonds_angstrom": {"O117": 1.803, "O263": 1.855, "O126": 1.939, "As14": 2.485}, "bond_angles_degrees": [94.8, 108.1, 109.3, 113.2, 113.6, 117.1], "iao_charge": 0.91, "iao_charge_in_the_clean_stack": 0.69}, {"atom": "As13", "bonds_angstrom": {"O117": 1.756, "Ga22": 2.508, "In5": 2.601, "In21": 2.672}, "bond_angles_degrees": [89.0, 100.2, 108.6, 113.9, 118.7, 122.1], "iao_charge": 0.39, "iao_charge_in_the_clean_stack": -0.2}, {"atom": "O117", "bonds_angstrom": {"As13": 1.756, "Ga6": 1.803}, "bond_angles_degrees": [136.7], "iao_charge": -0.8, "iao_charge_in_the_clean_stack": -0.81}, {"atom": "Al135", "bonds_angstrom": {"O165": 1.76, "O263": 1.762, "O253": 1.813, "O153": 1.819}, "bond_angles_degrees": [98.4, 99.7, 106.2, 107.2, 117.4, 128.5], "iao_charge": 1.35, "iao_charge_in_the_clean_stack": 1.35}], "new_bonds_angstrom": {"Ga6–O263": 1.85, "In7–O263": 2.33, "As13–O117": 1.76, "Al135–O263": 1.76}, "broken_bonds_angstrom": {"Ga6–As13": 3.31, "In7–O117": 4.06, "O117–Al135": 3.81}, "largest_move_of_a_host_atom_angstrom": {"within 5 Å": 2.8, "beyond": 0.31}, "hirshfeld_spins": {"In7": 0.32, "As10": 0.11, "As15": 0.09, "O263": 0.08}, "hyperfine_couplings_MHz": [{"atom": "In7", "isotope": "In-115", "isotropic": 6596.6, "principal_values": [6551.8, 6565.9, 6672.0]}, {"atom": "As10", "isotope": "As-75", "isotropic": 530.5, "principal_values": [497.8, 511.5, 582.3]}, {"atom": "Ga20", "isotope": "Ga-69", "isotropic": 401.7, "principal_values": [388.4, 390.4, 426.2]}, {"atom": "As15", "isotope": "As-75", "isotropic": 346.3, "principal_values": [320.3, 324.1, 394.6]}], "localised_orbitals": [{"eV": 0.91, "spin": "up", "filling": 1.0, "share_on_the_near_atoms": 0.43, "largest_shares": {"In7": 0.28, "As10": 0.11, "As15": 0.09, "O263": 0.08}}], "included_correction_for_periodic_images_eV": 0.03, "near_atoms_angstrom": {"O263": [0.22, -0.05, -0.15], "Al135": [-0.25, -0.67, -1.73], "Ga6": [1.31, -1.06, 0.97], "In7": [-1.35, 1.2, 1.04], "O153": [-2.02, -0.3, -1.94], "O117": [0.34, -2.45, 1.58], "O165": [0.58, -2.21, -1.92], "O127": [-2.18, 2.2, -0.63], "O253": [0.42, 0.18, -3.19], "O169": [0.51, 2.61, -1.93], "O126": [2.66, -2.17, 0.12], "As14": [2.22, 0.39, 2.77], "Al206": [-2.71, 1.44, -2.24], "O227": [3.46, -0.37, -1.72], "Al237": [1.05, 1.8, -3.33], "O123": [3.09, 2.33, -0.67], "Al140": [1.61, 3.61, -0.9], "As13": [-0.68, -2.78, 2.98], "As15": [-0.54, 3.19, 2.86], "As10": [-3.71, 0.64, 2.64], "In21": [-2.19, -0.9, 4.11], "In5": [-2.01, -4.49, 1.54], "Ga22": [0.95, -4.05, 4.41]}}, "change of HSE06's formation energy in a cell of twice the area, eV": -0.07, "higher_forms_without_the_electronic_search": {"r²SCAN": [{"eV_higher": 0.57, "net_spin_moment_mu_B": 1, "new_bonds_angstrom": {"In7–O263": 2.09, "As15–O263": 2.04, "Al140–O263": 2.08}}]}}, {"charge": "−2", "formation_energy_eV": {"HSE06": 0.25, "HISS": 0.28, "r²SCAN": -0.43}, "in_HSE06": {"net_spin_moment_mu_B": 0, "atoms": [{"atom": "O263", "bonds_angstrom": {"Al135": 1.711, "Ga6": 1.769}, "bond_angles_degrees": [139.3], "iao_charge": -0.87}, {"atom": "Ga6", "bonds_angstrom": {"O263": 1.769, "O117": 1.839, "As14": 2.495, "As13": 2.516}, "bond_angles_degrees": [83.6, 97.1, 103.1, 107.7, 116.7, 133.5], "iao_charge": 0.72, "iao_charge_in_the_clean_stack": 0.69}, {"atom": "O126", "bonds_angstrom": {"Al213": 1.768, "Al197": 1.796, "In1": 2.278}, "bond_angles_degrees": [93.3, 93.8, 110.2], "iao_charge": -0.91, "iao_charge_in_the_clean_stack": -0.82}, {"atom": "O117", "bonds_angstrom": {"Ga6": 1.839, "In7": 2.033, "In21": 2.198}, "bond_angles_degrees": [113.6, 116.6, 127.8], "iao_charge": -0.85, "iao_charge_in_the_clean_stack": -0.81}, {"atom": "Al135", "bonds_angstrom": {"O263": 1.711, "O165": 1.715, "O153": 1.842, "O253": 1.847}, "bond_angles_degrees": [98.0, 98.8, 110.5, 112.4, 114.5, 121.2], "iao_charge": 1.34, "iao_charge_in_the_clean_stack": 1.35}], "new_bonds_angstrom": {"In1–O126": 2.28, "Ga6–O263": 1.77, "In21–O117": 2.2, "Al135–O263": 1.71}, "broken_bonds_angstrom": {"Ga6–O126": 3.42, "O117–Al135": 4.11}, "largest_move_of_a_host_atom_angstrom": {"within 5 Å": 2.4, "beyond": 0.53}, "included_correction_for_periodic_images_eV": 0.18, "near_atoms_angstrom": {"O263": [0.37, -0.12, -0.21], "Ga6": [0.47, -0.59, 1.5], "Al135": [-0.27, -0.72, -1.68], "O117": [-0.96, 0.28, 2.25], "O153": [-2.05, -0.3, -1.89], "O165": [0.31, -2.3, -1.99], "In7": [-2.01, 1.85, 1.5], "O127": [-2.22, 2.27, -0.53], "O253": [0.39, 0.1, -3.19], "O169": [0.49, 2.56, -1.95], "As14": [2.25, 0.52, 2.85], "Al206": [-2.73, 1.4, -2.15], "As13": [-0.38, -2.56, 2.81], "O227": [3.42, -0.51, -1.71], "Al237": [1.04, 1.7, -3.31], "O126": [2.86, -2.64, 0.16], "O123": [3.1, 2.28, -0.68], "Al140": [1.61, 3.55, -0.93], "Al197": [4.15, -1.5, -0.37], "In21": [-2.0, -0.77, 3.88], "Al213": [2.43, -3.72, -1.17], "In1": [4.34, -4.12, 1.06]}}, "change of HSE06's formation energy in a cell of twice the area, eV": 0.16, "higher_forms_without_the_electronic_search": {"r²SCAN": [{"eV_higher": 0.51, "net_spin_moment_mu_B": 0, "new_bonds_angstrom": {"In3–O118": 2.26, "In7–O263": 2.09, "Ga8–O263": 2.0, "O128–Al144": 1.8, "Al140–O263": 1.84, "O178–Al247": 1.88}, "broken_bonds_angstrom": {"In3–O128": 3.45, "In7–As10": 3.77, "Al247–O259": 3.06}}, {"eV_higher": 0.69, "net_spin_moment_mu_B": 0, "new_bonds_angstrom": {"In3–O263": 2.19, "In7–O263": 2.02, "Al140–O263": 1.85}, "broken_bonds_angstrom": {"In7–As10": 3.36}}, {"eV_higher": 1.05, "net_spin_moment_mu_B": 0, "new_bonds_angstrom": {"Ga6–O263": 1.83, "In7–O263": 2.41, "As13–O117": 1.77, "Al135–O263": 1.74}, "broken_bonds_angstrom": {"Ga6–As13": 3.29, "In7–O117": 3.85, "O117–Al135": 3.78}}, {"eV_higher": 1.14, "net_spin_moment_mu_B": 0, "new_bonds_angstrom": {"In3–O263": 2.21, "Ga6–O263": 1.95, "In7–O263": 2.13}, "broken_bonds_angstrom": {"In7–As10": 3.23}}]}}], "to_add_to_HSE06's_formation_energies_eV": {"with O from amorphous Al₂O₃ that is in equilibrium with the element Al": 5.0}, "charges_tried_and_not_held": {"HSE06": {"+1": "a hole lay in the stack's own filled states, wholly or in part"}, "r²SCAN": {"+1": "a hole lay in the stack's own filled states, wholly or in part"}}, "agreement_of_the_functionals": {"formation_energies_of_one_sign": "2 of 3"}, "levels_in_a_second_code_eV": {"about": "Single points in VASP 6.6.1, at 600 eV in r²SCAN and 450 eV in HSE06, on the same structures, in the lowest of the spins tried and with no test of where the charge lies, with the same correction, and lined up with our DFT code's band edges by the middle of the clean cell's gap.", "r²SCAN": {"0/−1": 0.95, "0/−2": 0.5, "−1/−2": 0.04}}, "run_times": ["r²SCAN relaxation in our DFT code, 30 runs (262 to 263 atoms): 176 to 1,122 s each on 16 vCPUs (AMD EPYC, AMD EPYC 9755, Intel Xeon, Intel Xeon 6975P-C).", "search of the defect's forms with the learned potential PET-MAD, 2 runs (263 atoms): 397 to 788 s each on 16 vCPUs (AMD EPYC).", "r²SCAN single point with a search for lower states in our DFT code, 3 runs (262 to 263 atoms): 114 to 240 s each on 32 vCPUs (AMD EPYC, AMD EPYC 9755).", "r²SCAN rough single points on the proposed forms in our DFT code, 8 runs (263 atoms): 152 to 314 s each on 16 vCPUs (AMD EPYC, Intel Xeon, Intel Xeon 6975P-C).", "relaxations with a learned potential, and not DFT, 5 runs (263 atoms): 8 to 20 s each on one shared H100.", "r²SCAN single point with a search for lower states in our DFT code (263 atoms): 26 s on one H100.", "HSE06 relaxation in our DFT code (262 atoms): 330 s on 32 vCPUs (AMD EPYC).", "HSE06 single point with a search for lower states in our DFT code (262 atoms): 55 s on one H200.", "HSE06 relaxation in our DFT code, 8 runs (263 to 525 atoms): 23 to 134 s each on one H100.", "HSE06 single point with a search for lower states in our DFT code, 4 runs (263 atoms): 55 to 90 s each on one H100.", "HISS single point with a search for lower states in our DFT code, 4 runs (262 to 263 atoms): 72 to 91 s each on one H100.", "TASK single point with a search for lower states in our DFT code, 3 runs (263 atoms): 16 to 21 s each on one H100.", "TASK single point with a search for lower states in our DFT code (262 atoms): 143 s on 32 vCPUs (AMD EPYC).", "r²SCAN relaxation in our DFT code (262 atoms): 24 s on one H100.", "HSE06 relaxation in our DFT code (524 atoms): 81 s on one H200."]}